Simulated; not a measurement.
{"formula": "V3W", "space_group": "Fm-3m", "property": "Bader charges", "method": {"name": "r²SCAN, with Bader's analysis of the density", "program": "our DFT code", "known_error": "In our tests on over 100 crystals, our DFT code's and VASP's mean charges of an element differed by 0.01 e in the median, and by about 0.3 e at most, in perchlorates, where our DFT code's match a calculation with all the electrons."}, "notes": ["A Bader charge is not an oxidation state: in a salt it's usually smaller, and in an alloy it also counts how the atoms share the space.", "Our own script averages the atoms' charges, and gives any maximum of the density on a bond between two like atoms of a non-metal or metalloid to those atoms.", "Electrons between the atoms, as in an electride, count as an atom's unless the density has a maximum there.", "The values leave out spin–orbit coupling.", "The remaining notes are on the crystal's structure and ground state.", "r²SCAN can give a metal moments that are too large, or that the real one lacks, and can choose the wrong order."], "caution": "The crystal's structure or ground state is in some doubt; see the notes after the results.", "values": {"mean_charges_e": {"V": 0.49, "W": -1.48}, "mean_basin_volumes_Å3": {"V": 11.5, "W": 21.6}}, "structure": {"cell": {"a": 6.075}, "sites": [["V", "4a", 0, 0, 0], ["V", "8c", 0.25, 0.25, 0.25], ["W", "4b", 0.5, 0.5, 0.5]], "relaxed_in": "r²SCAN", "starting_structure": "a calculated one from the Open Quantum Materials Database"}, "ground_state": {"method": "r²SCAN", "program": "our DFT code", "energy_above_hull_meV_per_atom": 1, "magnetic_order": "antiferromagnetic"}, "notes_on_the_results": {"notes": ["The remaining notes are on the crystal's structure and ground state.", "In its magnetic order, a distortion strains the crystal by up to 0.7%, which is averaged out in the structure that is given."]}, "run_times": {"this_property": ["Our DFT code, r²SCAN single point with Bader charges (8 atoms, 2,048 k-points, spin-polarised): 47 s on 16 vCPUs (AMD EPYC)."]}}